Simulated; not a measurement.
{"formula": "Sc2RuAu", "space_group": "Fm-3m", "property": "orbital make-up of the electronic states", "method": {"name": "r²SCAN, with Löwdin's projections of the states", "program": "our DFT code", "known_error": "In our tests on 61 crystals, our DFT code and VASP agreed within 0.05 eV on a centre and 1 point on a share nine times in ten, but another choice of orbitals often changes a share by 10 to 60% of itself, and typically moves a centre by 0.1 eV, or by 0.3 for an early metal's d and 0.7 for a metal's p."}, "notes": ["Our DFT code projects the states on free atoms' orbitals, made orthogonal by Löwdin's method, and our own script averages over energy, so counts and shares are approximate.", "A shell's centre is the mean energy of the middle 80% of its filled states, over all its element's atoms, and its marks are the means around their 10% and 90% points. Its count includes its share of the bonds, so a formally empty shell has one too.", "Energies are from the Fermi level, and states are counted down to −12 eV, or −17 for Sc 3d. A shell may have gaps between its marks, so its centre is a mean and needn't be a level. Weight in a distant band can pull a mark far out, and the centre too.", "Densities of states are of both spins, and are converged to about 5%, except beside narrow peaks and in dips. Those at the Fermi level are averaged over about 0.1 eV, so beside a steep edge they take in its tail.", "The rest of the states lies in shells that aren't named, such as most elements' outer s, or in no orbital, as between the atoms. Most metals' empty p shells aren't projected on, so their neighbours' counts and shares take in part of that weight.", "The d shell of Sc is wide enough to take in part of the neighbours' states, so its weight in the filled states and at the Fermi level can be too high.", "These states are calculated without spin–orbit coupling, which would split Au 5d."], "structure": {"cell": {"a": 6.565}, "sites": [["Sc", "8c", 0.25, 0.25, 0.25], ["Ru", "4a", 0, 0, 0], ["Au", "4b", 0.5, 0.5, 0.5]], "relaxed_in": "r²SCAN", "starting_structure": "a calculated one from the Materials Project"}, "values": {"filled_shells": {"Sc 3d": {"electrons_per_atom": 1.8, "centre_eV": -2.44, "lower_mark_eV": -5.6, "upper_mark_eV": -0.5}, "Ru 4d": {"electrons_per_atom": 7.6, "centre_eV": -2.02, "lower_mark_eV": -3.4, "upper_mark_eV": -1.3}, "Au 5d": {"electrons_per_atom": 9.5, "centre_eV": -5.59, "lower_mark_eV": -5.9, "upper_mark_eV": -4.7}}, "states_at_the_fermi_level_per_eV_per_atom": 0.54, "mean_states_per_eV_per_atom_in_ranges_from_the_fermi_level": {"−1.5 to 0 eV": 0.49, "−0.3 to 0 eV": 0.56, "0 to 0.3 eV": 0.54, "0 to 1.5 eV": 0.77}, "shares_at_the_fermi_level_percent": {"Sc 3d": 42, "Ru 4d": 21, "Au 5d": 7, "the rest": 30}, "states_at_the_fermi_level_per_eV_per_atom_of_its_element": {"Sc 3d": 0.45, "Ru 4d": 0.46, "Au 5d": 0.14}}, "ground_state": {"method": "r²SCAN", "program": "our DFT code", "energy_above_hull_meV_per_atom": 86, "magnetic_order": "none"}, "notes_on_the_results": {"notes": ["Within 1.5 eV of the Fermi level the density of states, per eV and atom and averaged over about 0.1 eV, is highest (1.21) at the upper end of that range. Within 1.5 eV of the Fermi level it is lowest (0.29) at −0.50 eV.", "The remaining notes are on the crystal's structure and ground state.", "The crystal lies 86 meV per atom above another structure of this formula, one from Alexandria in space group P4/mmm."]}, "run_times": {"this_property": ["Our DFT code, r²SCAN single point with density of states (4 atoms, 9×9×9 k-mesh, 17×17×17 k-mesh for the density of states): 11 s on 4 vCPUs (AMD EPYC)."]}}